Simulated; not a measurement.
{"molecule": "C6F5", "what": "The cross section and rate for the ionisation of pentafluorophenyl radical by electrons, with its polarisability, in the gas", "formula": "C6F5", "smiles": "[c]1c(F)c(F)c(F)c(F)c1F", "about": "Each species is calculated as one molecule in vacuum, in its lowest form found. Molecules are chosen to fill series, and some have never been made.", "series": ["The ions of perfluorinated radicals, in the gas"], "method": {"structure": "The lowest form found of the neutral, a doublet, from starts that the learned potential OrbMol-v2 proposed. It was relaxed in ωB97X-D3(BJ), in PySCF.", "cross_section": "The binary-encounter-Bethe (BEB) model of Kim and Rudd (Phys. Rev. A 50, 3954), a formula with no fitted constant, on the binding and kinetic energies of Hartree–Fock orbitals from PySCF 2.15.1. Those are in def2-TZVP. The level with the largest share (94%) of the orbital that ωB97X-D3(BJ)'s ion lacks is moved to ωB97M-V's vertical ionisation energy, as is any that lies above that, and the others keep Hartree–Fock's energies, which are often too deep. The rates depend strongly on those levels, so they're rougher than the peak. It's the total over all the ions that a collision gives, but leaves out excitation followed by autoionisation. Orbitals of like energies are listed together.", "on_G₀W₀'s_levels": "The same sum, on ωB97X-D3(BJ)'s orbitals in that basis, with their binding energies from PySCF's G₀W₀ (density-fitted, by analytic continuation), and with no level moved. Each estimates a band of the photoelectron spectrum, without spin–orbit coupling, though beyond about 20 eV a real band often breaks up into satellites. Levels that DFT puts deeper than 40 eV only keep DFT's energies, and are marked so. A level's make-up is Löwdin's, in the free atoms' orbitals. Each spin has levels of its own, which only roughly stand for the ion's multiplets.", "dipole_and_polarisability": "ωB97M-V without its VV10 term, in PySCF, with all electrons in x2c-TZVPPall and diffuse functions. The polarisability is the electronic part alone, from the dipole in small static fields."}, "checks_against_measurements": ["On 13 measured peak cross sections of main-group molecules (etchants, CO2 and halides of Si, Ga, Ge and Sn), BEB on Hartree–Fock's levels is off by a mean of 1.54 Å² (20.6%), and it misses the limits that were set beforehand (20% in values, 50% in their differences, and 85% of those with the right sign). Its mean signed error is -9.8%, and its largest is 3.71 Å². Its differences between related molecules are 38% off, and 10 of the 11 that are clearly not zero have the right sign. On those 13, BEB on G₀W₀'s levels is off by 22.7%, and misses the limits too. On 7 more (alcohols, oxides of nitrogen and C2H2), which are too few to judge, the two are off by 12.5% and 20.6%, or 16.1% and 19.5% with a rough value for SiMe4.", "The rates, and the cross sections away from the peak, aren't checked.", "On 240 measured photoelectron bands up to 20 eV, of 50 small closed-shell molecules with no metal (matched in order), G₀W₀ is off by a mean of 0.24 eV (1.6%) and at most 1.0 eV, which passes the limit of 3% that was set beforehand. On 58 measured first bands of closed shells, many with heavy atoms, G₀W₀ is off by a mean of 0.15 eV (1.3%) and at most 0.5 eV, which passes the limit of 3% that was set beforehand. Radicals' aren't checked.", "On 16 measured polarisabilities (of hydrides, halides, three metallocenes and OsO4), ωB97M-V is off by a mean of 0.31 Å³ (3.6%), which passes the limit of 6% that was set beforehand, as do its trends. It had no case like this one, so this counts as unchecked."], "doubts": ["Some of these results are doubtful; see the notes after them."], "vertical_ionisation_energy_eV": {"ωB97M-V": 10.0, "PBE0-D3(BJ)": 9.91, "r²SCAN-D4": 9.69, "B2GP-PLYP-D3(BJ)": 10.06}, "Hartree–Fock_orbitals_[binding_eV,kinetic_eV,electrons]": [[11.0, 47.1, 3, "moved to the ionisation energy"], [11.6, 42.1, 1], [14.0, 47.0, 1], [15.0, 47.8, 2], [16.4, 73.2, 2], [17.5, 77.4, 2], [17.9, 77.0, 2], [19.0, 89.5, 4], [19.5, 81.9, 5], [20.5, 76.4, 5], [20.9, 74.6, 4], [21.0, 66.1, 2], [21.9, 75.8, 2], [22.5, 74.3, 2], [22.8, 56.9, 2], [24.6, 59.4, 1], [25.2, 61.8, 3], [29.3, 57.5, 3], [29.6, 54.3, 1], [33.4, 47.0, 2], [45.5, 100.2, 10], [309.2, 435.9, 12], [717.0, 1013.4, 10]], "BEB_cross_section_Å²": {"10 eV": 0.000655, "12 eV": 0.332, "15 eV": 0.931, "20 eV": 2.22, "30 eV": 5.84, "50 eV": 10.3, "70 eV": 12.1, "100 eV": 12.9, "200 eV": 11.6, "500 eV": 7.54, "1000 eV": 4.78}, "its_peak": {"eV": 107, "Å²": 12.9}, "BEB_rate_coefficient_for_Maxwellian_electrons_m³_per_s": {"kT = 2 eV": {"value": 1.6e-16, "with_the_methods'_highest_and_lowest_ionisation_energies": [1.6e-16, 2e-16]}, "kT = 3 eV": {"value": 1.3e-15, "with_the_methods'_highest_and_lowest_ionisation_energies": [1.3e-15, 1.5e-15]}, "kT = 5 eV": {"value": 9.5e-15, "with_the_methods'_highest_and_lowest_ionisation_energies": [9.3e-15, 1e-14]}, "kT = 10 eV": {"value": 5.9e-14, "with_the_methods'_highest_and_lowest_ionisation_energies": [5.9e-14, 6.1e-14]}}, "on_G₀W₀'s_levels": {"G₀W₀_levels_[binding_eV,kinetic_eV,electrons,make-up]": [[10.1, 54.5, 2, "70% C 2p, 26% F 2p"], [10.3, 48.9, 1, "76% C 2p, 20% F 2p"], [10.5, 49.2, 1, "76% C 2p, 20% F 2p"], [11.9, 47.2, 1, "76% C 2p"], [13.4, 59.5, 2, "48% C 2p, 47% F 2p"], [14.3, 78.8, 2, "68% F 2p, 29% C 2p"], [15.4, 83.9, 3, "76% F 2p"], [15.6, 81.6, 1, "75% F 2p"], [16.3, 90.3, 4, "96% F 2p"], [16.9, 83.5, 4, "92% F 2p"], [17.5, 71.6, 4, "76% F 2p, 23% C 2p"], [18.2, 54.3, 2, "50% F 2p, 46% C 2p"], [18.3, 73.2, 2, "64% F 2p, 33% C 2p"], [18.9, 75.1, 4, "65% F 2p, 28% C 2p"], [19.8, 79.5, 2, "70% F 2p"], [20.1, 52.0, 2, "62% C 2p, 34% F 2p"], [20.4, 75.8, 2, "67% F 2p"], [22.2, 62.5, 4, "40% C 2p, 32% F 2p"], [25.3, 59.0, 4, "48% C 2s, 32% C 2p"], [28.5, 47.7, 2, "56% C 2s, 33% C 2p"], [39.2, 99.7, 10, "76% F 2s"], [283.1, 435.5, 12, "99% C 1s", "DFT's"], [675.2, 1012.8, 10, "100% F 1s", "DFT's"]], "BEB_cross_section_Å²": {"12 eV": 0.332, "15 eV": 1.08, "20 eV": 3.07, "30 eV": 7.64, "50 eV": 12.6, "70 eV": 14.6, "100 eV": 15.3, "200 eV": 13.5, "500 eV": 8.71, "1000 eV": 5.49}, "its_peak": {"eV": 102, "Å²": 15.3}, "BEB_rate_coefficient_for_Maxwellian_electrons_m³_per_s": {"kT = 2 eV": 1.8e-16, "kT = 3 eV": 1.6e-15, "kT = 5 eV": 1.2e-14, "kT = 10 eV": 7.6e-14}, "agreement": "Its first level, at 10.10 eV, is 1% above ωB97M-V's vertical ionisation energy. Its peak is 19% above that on Hartree–Fock's levels, and its rate at kT = 3 eV is 21% above theirs."}, "in_ωB97M-V": {"dipole_moment_D": 0.55, "mean_polarisability_Å³": 10.4}, "atoms_in_ωB97X-D3(BJ)_Å": "C 0.000 0.000 0.000; C 1.252 0.551 -0.012; F 2.361 -0.183 0.056; C 1.340 1.937 -0.103; F 2.526 2.541 -0.120; C 0.177 2.695 -0.176; F 0.264 4.020 -0.264; C -1.074 2.092 -0.161; F -2.171 2.842 -0.231; C -1.169 0.706 -0.071; F -2.365 0.121 -0.057", "notes_on_the_results": {"doubts": ["In ωB97M-V, C6F5⁺ at the neutral's structure is a mixture of spins (⟨S²⟩ is 1.03, against 0.00 for a pure singlet), and no energy is corrected for that."]}, "run_times": ["ωB97X-D3(BJ) relaxations of a neutral species, with its vibrations, and its single points in four functionals and with spin–orbit coupling, and its ions at that structure, its Hartree–Fock orbitals and its dipole in small fields, in PySCF (11 atoms): 1,565 s on 8 vCPUs (AMD EPYC).", "ωB97X-D3(BJ) single points of a neutral and its cation, with the neutral's Hartree–Fock orbitals and G0W0 levels, in PySCF (11 atoms): 352 s on 8 vCPUs (Intel Xeon)."]}